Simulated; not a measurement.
{"formula": "YSc2Rh", "space_group": "Cmcm", "property": "magnetic ground state among collinear orders", "method": {"name": "r²SCAN", "program": "dft", "known_error": "On metals with no moment on V to Ni or in an f shell in our tests, it told rightly whether a magnet has a net moment or is an antiferromagnet in 4 of 7, gave moments to 7 of 18 that have no magnetic order, and made weak magnets' moments several times too large. Its competing phases and elements may have used any of our builds. Put on one zero, their energies agreed within 0.13 meV per atom in nine of ten, but about one magnetic run in fifty ended in another state."}, "notes": ["The moments are spins alone, and a site's is that within a sphere whose radius is about 0.4 of its atom's shortest bond.", "The polarisation is averaged over about 0.1 eV."], "caution": "Some of these results are doubtful; see the notes after them.", "values": {"magnetic_order": "ferromagnetic", "kind_of_order_is_decided_in_this_method": false, "net_moment_μB_per_formula_unit": 0.94, "magnetisation_T": 0.12, "site_moments_μB": {"Y": 0.1, "Sc": 0.14, "Rh": 0.03}, "spin_polarisation_at_fermi_level_percent": 6, "list_of_orders": [{"order": "parallel spins", "energy_meV_per_magnetic_atom": 0}, {"order": "no moments", "energy_meV_per_magnetic_atom": 16.3}]}, "structure": {"cell": {"a": 3.729, "b": 11.666, "c": 8.528}, "sites": [["Y", "4c", 0, 0.0632, 0.25], ["Sc", "8f", 0, 0.3543, 0.0644], ["Rh", "4c", 0, 0.7585, 0.25]], "relaxed_in": "r²SCAN", "starting_structure": "a calculated one from the Alexandria database"}, "ground_state": {"method": "r²SCAN", "program": "dft", "energy_above_hull_meV_per_atom": 37}, "notes_on_the_results": {"notes": ["A rougher run with slight opposed spins ended close enough in energy to parallel spins that those may not be the lowest, so the kind of order isn't decided.", "By their coarse meshes of k-points, the list's energies can be several meV off.", "Another structure of this formula, one from Alexandria in space group Pnma, lies 14 meV per atom below the crystal.", "DFT often gives a metal weak moments that the real one lacks, so this one's may not be real.", "This is the lowest state found from eight collinear starts. The list's distances and energies, per Y or Sc atom, are from rougher runs with fewer k-points, on the structure relaxed from parallel spins. With the two compared states relaxed and with the full k-points, the best other state lies 14.1 meV per Y or Sc atom higher. One rougher run, whose opposed spins are slight within the atomic spheres, ended 4.5 meV per Y or Sc atom above parallel spins, and isn't counted among the other states. So parallel spins may lead by less or not at all."]}}